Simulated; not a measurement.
{"formula": "La8CuZn2", "space_group": "C2/m", "property": "optical response and colour of a metal", "method": {"name": "r²SCAN", "program": "dft", "known_error": "In our tests on 21 metals, its reflectance near 633 nm missed the measured one by 4 percentage points in the median, but by 19 to 28 in copper, TiN and AuAl₂, and in an earlier test by 38 in VN."}, "notes": ["The spectrum is that of independent particles, without local fields or spin–orbit coupling. The free electrons' damping isn't calculated, but taken as 0.1 eV. The transitions between bands are smeared by 0.1 eV, and their lifetimes, which would smooth peaks and dips, are left out.", "A reflectance is a flat surface's at normal incidence, and the colour is that of its mirror reflection in daylight. They and ε are means over polarisations. The film is free-standing and has that mean ε, and the sunlight is AM1.5G. The sphere is far smaller than the wavelength, and a value for a range is a mean over photon energy.", "r²SCAN misplaces the f levels of La, so the transitions from or to them are unreliable.", "The lowest plasmon is taken as the first energy at which ε₁ rises through zero with an ε₂ under 2, or under 5 if that zero is sharp. The strongest peak of energy loss can lie far higher. Over 8 eV ε₁ often grazes zero, so the plasmon can be many eV wide, and another zero could have counted. Its energy hasn't been tested against measurement."], "structure": {"cell": {"a": 18.867, "b": 5.253, "c": 6.91, "beta": 102.65}, "sites": [["La", "4i", 0.0893, 0, 0.4472], ["La", "4i", 0.1608, 0, 0.9598], ["La", "4i", 0.2962, 0, 0.6991], ["La", "4i", 0.4763, 0, 0.212], ["Cu", "2a", 0, 0, 0], ["Zn", "4i", 0.3125, 0, 0.2674]], "relaxed_in": "r²SCAN", "starting_structure": "a calculated one from the Alexandria database"}, "values": {"unscreened_plasma_energy_of_free_electrons_eV": 2.32, "least_unscreened_plasma_energy_over_polarisations_eV": 1.96, "polarisation_of_plasmon_and_onset": "in the direction in which the crystal conducts best", "lowest_plasmon_eV": 10.57, "interband_onset_eV": null, "reflectance_percent": {"450 nm": 66, "550 nm": 69, "633 nm": 69, "650 nm": 69}, "permittivity_at_633_nm": {"ε1": -14, "ε2": 24}, "interband_ε2": {"0.5 eV": 102, "0.75 eV": 65, "1 eV": 52, "1.25 eV": 44, "1.5 eV": 37, "2 eV": 23, "3 eV": 8.4, "5 eV": 4.7}, "plasmonic_quality_−ε1/ε2_at_633_nm": 0.56, "colour_CIELAB": {"L*": 87, "a*": -2, "b*": 2, "C*": 3}, "sunlight_absorbed_by_an_opaque_piece_percent": 31, "daylight_through_a_10_nm_film_percent": 20, "width_of_hyperbolic_range_eV": 0.0, "absorption_of_a_small_sphere_in_water_um2_per_um3": {"400 to 700 nm": 16, "700 to 1350 nm": 3.5}, "mean_interband_ε2_from_800_to_2500_nm": 56}, "ground_state": {"method": "r²SCAN", "program": "dft", "energy_above_hull_meV_per_atom": 19, "magnetic_order": "none"}, "notes_on_the_results": {"notes": ["The free electrons' plasma energy is 2.32 eV (2.6 along b, 2.3 at 10° from c and 2.0 nearly perpendicular to the bc plane). The plasmon is given for light polarised in the direction in which the crystal conducts best. With the transitions between bands, the lowest plasmon lies at 10.57 eV, where that polarisation's ε₁ rises through zero and ε₂, with the free electrons' part, is 0.61.", "For light polarised in the direction in which the crystal conducts best, the ε₂ of the transitions between bands is already over 1 at 0.3 eV, the lowest energy that is looked at, so no onset is given. A clear window, in which it stays under 1 just above the plasmon, is looked for only where the plasmon lies under 5 eV.", "At 633 nm, depending on the polarisation, the reflectance runs from 67 to 71%, a contrast of 3 points by the unrounded values.", "The absorption of a small sphere of it in water has no strong, clear peak between 0.5 and 5 eV, but rises to 113 μm² per μm³ by 5 eV. The sphere's plasmon needs ε₁ near −3.5 and a small ε₂.", "From 0.32 eV to 0.51 eV, ε₁ is negative for one polarisation and positive for another. But to count as hyperbolic it has to be larger in size than ε₂ in both, and no such range is 0.05 eV wide. Within that stretch it comes nearest at 0.42 eV, where ε is −22 + 115i along b and 7.3 + 127i at 6° from c."]}, "run_times": {"this_property": ["r²SCAN single point with independent-particle optics (11 atoms, 200 k-points, 100-point k-mesh for the optics, 253 bands, k·p interpolation between the k-points): 68 s on 16 vCPUs (AMD EPYC)."]}}